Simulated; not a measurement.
{"property": "core-level binding energies and their shifts (XPS)", "surface": "Mo(110), with half a layer of O in threefold hollows (2×1)", "species": "B2H6 (diborane), adsorbed whole. 1 of its H is bonded to 1 Mo of the surface.", "structure_from": "r²SCAN+rVV10 in our DFT code relaxed it, after a search with a learned potential. It's the lowest structure found in which the adsorbate stays whole, but the search also met a lower product of a reaction. In that functional it lies at -0.46 eV from the clean slab and the free adsorbate.", "series": ["Core levels after adsorption of B2H6 on metals with adsorbed O, changing the metal, with its usual cover of O", "Core levels after adsorption of B2H6 on the metals, nitrides and oxides that meet in selective deposition, changing the surface"], "slab": "The slab was cut from the bulk crystal, with 4 atomic layers. The lowest 2 are held at the bulk's places. Here its cell has 64 Mo, 8 O, 2 B and 6 H in all, on 1.12 nm², which makes 0.89 of the added species per nm². The pattern of O is borrowed from W(110).", "definition": "A binding energy is the energy that takes one electron out of that atom's core shell, with the other electrons relaxed and the nuclei held, as in the main line of an X-ray photoelectron spectrum (XPS). It counts from the Fermi level. For a shift from a gas, the clean face's work function is added. A shift is this line less the other, so that a positive one is a higher binding energy. Its initial-state part is the change in the depth of the shell's Kohn–Sham level without a hole, and its final-state part is the rest, which is negative where the hole is better screened. Satellites, multiplets and vibrations are left out.", "method": "Plane-wave PAW DFT in VASP 6.6.1, in r²SCAN, RPBE and PBEsol, all on that one structure, with a cutoff of 450 eV, real-space projectors, Gaussian smearing of 0.15 eV, a Γ-centred 3×3 mesh, and the Coulomb kernel cut off across the vacuum. The PAW files are Mo_sv, O, B and H. Each energy is the difference of two self-consistent total energies, with and without the hole (ΔSCF). The hole is spherical and has no spin, and the rest of the core is frozen. The runs have no spin. The electron goes to the Fermi level. Our own classical correction, for a charge and its mirror image with the calculated dipole, takes out the repulsion of the hole's periodic images. Charges are Bader's, from critic2, and count the hole's own. They're only a rough guide to a shift, since a hole makes its atom's basin swell, and the border between two atoms of one element moves easily. So a species' gain of Bader electrons overstates what the hole draws from the slab, most of all where its atom is bonded to the surface. A bond here is a distance within about 0.4 Å of the sum of two covalent radii.", "scale": "The calculation gives only differences, so each functional is made to match one measured line of each element, which no shift depends on: B 1s at 199.98 eV in BCl3 gas (as given by Beach, 1985); Mo 3d5/2 at 227.9 eV from the Fermi level in molybdenum (as given by the X-Ray Data Booklet).", "known_errors": "Our lab check was on faces of metals, clean and with atoms or small molecules. r²SCAN missed 19 measured shifts of the substrate's own top atoms by 0.07 eV on average, or 20% of their mean size (RPBE by 0.06 eV and PBEsol by 0.06 eV), and by 0.1 at most, and had the right sign in 15 of the 15 of 0.2 eV or more. It missed 34 binding energies by 0.20 eV on average, or 0.05% (RPBE by 0.26 eV and PBEsol by 0.27 eV), and by 0.7 at most. In a change of those from one species or surface to another it missed by 0.29 eV, or 23% of the changes' mean size. That met our own marks. It had no case like this one, with such a species on this sort of substrate, so these values' errors may be larger. On the molecules by which we chose the PAW files, r²SCAN's shifts differed on average from those of all-electron PySCF, whose whole core relaxes, by 0.10 eV for B (3%; 5 molecules; 0.12 eV in the final-state part alone) and 0.17 eV for Mo (3%; 4 molecules; 0.04 eV in the final-state part alone). In tests on Al, Cu or Ru, a line moved by 0.02 eV on average and 0.07 at most with the holes twice as far apart, at the same coverage (6 holes, in PBEsol); by 0.01 eV on average and 0.02 at most with a finer k-mesh (6 holes, in PBEsol); by 0.04 eV on average and 0.14 at most with a cutoff of 600 eV and exact projectors (6 holes, in r²SCAN). At the top of a tall species the holes' distance moved one by 0.11 eV. No thicker slab of a metal was tested. No shift of a surface species from a free molecule was checked against measurements, and such a one also has the error of the face's vacuum level. The lines are for this coverage, and include the field of the species in the other cells. In three PBEsol tests outside metals, a quarter of the coverage moved a line by 0.14 to 0.37 eV, or 14 to 27% of the species' change to the vacuum level. A line also depends on its structure: bonds 0.02 Å shorter moved one molecule's Hf 4f by 0.22 eV.", "substrate": {"about": "Its own lines are of a hole in a supercell of 64 atoms of the bulk crystal, at the slab's calculated lattice. The scales' crystals have lattices of their own, so even a pure metal's line can differ a little from the one that sets its scale.", "binding_energy_eV": {"Mo 3d5/2": {"r²SCAN": 227.9, "RPBE": 227.9, "PBEsol": 227.9}}, "clean_face's_work_function_eV": {"r²SCAN": 5.09, "RPBE": 4.9, "PBEsol": 5.16}, "work_function_with_the_species_in_r²SCAN_eV": 4.68}, "lines": [{"line": "B 1s", "atom": "B1", "which_is": "B in B2H6, bonded to 4 H and B", "atoms_like_it_with_itself": 1, "bond_lengths_ang": {"H": [1.19, 1.19, 1.32, 1.32], "B": [1.73]}, "height_over_the_clean_face's_outermost_heavy_atom_ang": 2.5, "binding_energy_eV": {"r²SCAN": 189.88, "RPBE": 190.12, "PBEsol": 189.9}, "shifts": [{"from": "free B2H6's B bonded to 4 H and B", "eV": {"r²SCAN": -1.82, "RPBE": -2.08, "PBEsol": -1.95}, "initial-state_part_in_r²SCAN_eV": 0.91, "final-state_part_in_r²SCAN_eV": -2.73}], "in_r²SCAN": {"bader_charge_without_and_with_the_hole_e": [1.82, -0.2], "species'_gain_of_bader_electrons_with_the_hole": 0.73, "correction_for_the_hole's_images_already_included_eV": -0.03}}, {"line": "B 1s", "atom": "B2", "which_is": "B in B2H6, bonded to 4 H and B", "atoms_like_it_with_itself": 1, "bond_lengths_ang": {"H": [1.18, 1.23, 1.3, 1.31], "B": [1.73]}, "height_over_the_clean_face's_outermost_heavy_atom_ang": 1.9, "binding_energy_eV": {"r²SCAN": 190.03, "RPBE": 190.27, "PBEsol": 190.08}, "shifts": [{"from": "free B2H6's B bonded to 4 H and B", "eV": {"r²SCAN": -1.67, "RPBE": -1.93, "PBEsol": -1.78}, "initial-state_part_in_r²SCAN_eV": 1.35, "final-state_part_in_r²SCAN_eV": -3.02}], "in_r²SCAN": {"bader_charge_without_and_with_the_hole_e": [1.82, -0.17], "species'_gain_of_bader_electrons_with_the_hole": 0.68, "correction_for_the_hole's_images_already_included_eV": -0.02}}, {"line": "Mo 3d5/2", "atom": "Mo3", "which_is": "surface Mo bonded to O, H and 10 Mo", "atoms_like_it_with_itself": 1, "bond_lengths_ang": {"O": [2.07], "H": [2.14], "Mo": "2.60 to 3.21"}, "height_over_the_clean_face's_outermost_heavy_atom_ang": -1.1, "binding_energy_eV": {"r²SCAN": 228.05, "RPBE": 228.01, "PBEsol": 228.01}, "shifts": [{"from": "the substrate's own line", "eV": {"r²SCAN": 0.15, "RPBE": 0.11, "PBEsol": 0.11}, "initial-state_part_in_r²SCAN_eV": 0.3, "final-state_part_in_r²SCAN_eV": -0.15}], "in_r²SCAN": {"bader_charge_without_and_with_the_hole_e": [0.41, -0.02], "correction_for_the_hole's_images_already_included_eV": 0.0}}], "agreement_of_the_functionals": {"shifts_whose_sign_they_agree_on": 3, "shifts_whose_sign_they_disagree_on": 0, "their_mean_span": "0.18 eV, or 15% of the shifts' mean size"}, "clean_face's_top_atoms'_binding_energies_in_r²SCAN_eV": ["Mo bonded to 2 O and 10 Mo, 1.1 Å deep: 228.29", "Mo bonded to O and 10 Mo, 1.2 Å deep: 228.05", "Mo bonded to 14 Mo, 3.4 Å deep: 228.01"], "structure": {"about": "In Å, with z along the outward normal. The atoms with lines are numbered, and the rest of the species and the slab's nearest atoms follow.", "cell_ang": [[10.891, 0.0, 0.0], [-3.63, 10.268, 0.0], [0.0, 0.0, 22.0]], "atoms": ["B1 0.00 0.00 0.00", "B2 -0.46 1.58 -0.54", "Mo3 -0.21 1.80 -3.59", "H -0.18 -0.91 -0.74", "H 0.67 0.95 -0.63", "H 0.49 -0.15 1.07", "H -0.36 2.58 0.09", "H -1.13 0.67 0.15", "H -1.03 1.64 -1.62", "O 1.28 2.68 -2.45", "O 2.13 0.09 -2.46", "Mo -2.81 1.71 -3.60", "Mo 0.71 -0.75 -3.65", "Mo -1.01 0.48 -5.85", "Mo 0.82 3.04 -5.80", "Mo -1.10 4.40 -3.67", "Mo 2.66 1.71 -3.59", "O -3.31 0.08 -2.47", "Mo -1.91 3.04 -5.85", "Mo -1.89 -0.86 -3.60", "Mo 1.75 4.28 -3.59", "Mo 1.72 0.47 -5.79", "O -2.41 -2.48 -2.47", "O -4.23 2.65 -2.47"]}, "run_times": ["the ground state of a slab in VASP, in PBEsol and then RPBE and then r²SCAN (80 atoms): 1,988 s on 16 vCPUs (AMD EPYC).", "a core hole of a slab in VASP, in PBEsol and then RPBE and then r²SCAN, 3 runs (80 atoms): 2,764 to 3,767 s each on 16 vCPUs (AMD EPYC, Intel Xeon)."]}